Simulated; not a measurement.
{"formula": "CdTe", "space_group": "Pmmn", "property": "refractive index and optical absorption", "method": {"name": "r²SCAN+rVV10 by independent particles, moved to HSE06's gap, without excitons, local fields, phonons or spin–orbit coupling", "program": "dft", "known_error": "In our tests on 54 crystals with direct gaps over 1.2 eV, it missed the refractive index measured below the gap by 3% on average, while Abbe numbers were about a quarter too high, and absorption near the edge was often only half the measured."}, "notes": ["If p, d or f levels of Te form a band edge, spin–orbit coupling mixes them, which can shrink the spread between polarisations.", "The onsets share the error of HSE06's gap. In our tests on 150 semiconductors to which it gave 1 to 4 eV, HSE06 missed the measured gap by 0.3 eV on average, and was up to about 1 eV too narrow in ionic ones.", "The remaining notes are on the crystal's structure and ground state.", "The gap in r²SCAN+rVV10 is typically 20 to 30% too narrow, by our tests.", "With spin–orbit coupling a gap in r²SCAN+rVV10 is usually too narrow, so it needn't be nearer the real one than the gap without."], "caution": "Some of these results are doubtful; see the notes after them.", "structure": {"origin_choice": 2, "cell": {"a": 4.587, "b": 14.153, "c": 6.341}, "sites": [["Cd", "2a", 0.25, 0.25, 0.0302], ["Cd", "4e", 0.25, 0.6026, 0.5194], ["Te", "2b", 0.25, 0.75, 0.2276], ["Te", "4e", 0.25, 0.0717, 0.2343]], "relaxed_in": "r²SCAN+rVV10", "starting_structure": "a calculated one from the Alexandria database"}, "values": {"refractive_index_at_long_wavelengths": 2.79, "electronic_permittivity": 7.81, "refractive_index_at_589_nm": 3.28, "refractive_index_at_589_nm_by_polarisation": {"along a": 3.22, "along b": 3.35, "along c": 3.26}, "birefringence_at_long_wavelengths": 0.053, "birefringence_at_589_nm": 0.128, "abbe_number": null, "onset_of_direct_absorption_at_1_per_μm_eV": 1.76, "onset_above_band_gap_eV": 0.07, "onset_of_direct_absorption_at_10_per_μm_eV": 2.48, "direct_absorption_at_589_nm_per_μm": 4.1, "efficiency_of_an_ideal_solar_cell_0.5_μm_thick_by_direct_absorption_percent": 26.4}, "measured": ["Measured on CdTe (zincblende, F-43m): electronic permittivity 7.2 (300 K).", "Measured on CdTe (zincblende, F-43m): electronic permittivity 6.9.", "Measured on CdTe (zincblende, F-43m): electronic permittivity 7.1 (300 K).", "Measured on CdTe (F-43m): refractive index 2.67 (infrared).", "Measured on CdTe (F-43m): refractive index 2.8 (at 1060 nm, 298 K).", "Measured on CdTe (F-43m): refractive index 2.75 (below the absorption edge).", "Measured on CdTe (F-43m): refractive index 2.6 (at 10000 nm).", "Measured on CdTe (phase not stated): refractive index 2.84 (visible light, region of no absorption).", "Measured on CdTe (F-43m): refractive index 2.69 (single crystal, typical value).", "Measured on CdTe (F-43m): refractive index 2.69 (at 5000 nm)."], "ground_state": {"method": "r²SCAN+rVV10", "program": "dft", "energy_above_hull_meV_per_atom": 87, "magnetic_order": "none"}, "notes_on_the_results": {"notes": ["Every transition is moved up by 0.36 eV, which makes the least direct gap 1.69 eV, as in HSE06. That is also its band gap.", "The transition across r²SCAN+rVV10's least direct gap, at Γ, is allowed: its Kane energy 2|p|²/m is 3.26 eV, as a mean over polarisations (9.8 along a, 0.00 along b and 0.00 along c). Another strong transition lies only 0.07 eV higher, and isn't counted.", "Some polarisation reaches 1 per μm at 1.72 eV, and at 1.83 eV all of them do, a spread of 0.11 eV. By axis, it is first reached at 1.72 eV along a, 1.83 eV along b and 1.75 eV along c.", "Up to 9 eV, the mean ε₂, smoothed by 0.1 eV, has peaks of 11 at 4.4 eV and 8.1 at 6.3 eV.", "Light of 589 nm lies above the direct gap, so the index there is the real part of a complex one, which we haven't tested and which can change fast with the wavelength. The mean index rises by 0.3645 from 656 to 486 nm, for an Abbe number of 6.2, which doesn't count, since the crystal absorbs at or near those wavelengths.", "Sunlight (AM1.5G) offers 22.7 mA/cm² above the band gap of 1.69 eV, of which a film 500 nm thick on a mirror, with no reflection at its front, absorbs 20.6. With only the radiative loss of a perfect absorber with that gap, a film's efficiency would be 26.4%.", "Spin–orbit coupling, which is left out, narrows the least direct gap by 0.29 eV, and may move the onsets by as much. The absorption at 589 nm could then be much stronger.", "The remaining notes are on the crystal's structure and ground state.", "The crystal's relaxation moved far from the starting structure.", "The crystal lies 87 meV per atom above another structure of this formula, a measured one (COD 9008840) in space group F-43m."]}, "run_times": {"this_property": ["HSE06 single point with band energies (12 atoms, 36 k-points, bands at 3 k-points): 17 s on 32 vCPUs (AMD EPYC).", "r²SCAN+rVV10 single point with independent-particle optics (12 atoms, 36 k-points, 179 bands, k·p interpolation between the k-points): 84 s on 4 vCPUs (AMD EPYC).", "r²SCAN+rVV10 single point with independent-particle optics (12 atoms, 36 k-points, 1 k-point for the optics, 21 empty bands): 34 s on 4 vCPUs (AMD EPYC).", "Together these used 17 vCPU-minutes."]}}